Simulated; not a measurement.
{"formula": "La3CoIn", "space_group": "R-3c", "property": "plasma frequency and Fermi velocity", "method": {"name": "r²SCAN", "program": "The DFT code and BoltzTraP2 26.3.1", "known_error": "In our tests on 28 metals, its plasma frequencies missed the measured ones by 13% in the median and were mostly too high, most of all in the magnets Fe and FeSn, at 1.7 and 2.6 times the measured."}, "notes": ["BoltzTraP2 interpolated the bands from 4237 irreducible k-points. The sums over the Fermi surface are at 300 K, without spin–orbit coupling. The plasma frequency is Drude's, unscreened. All electrons are taken to have one mean free path λ, which isn't calculated. Correlations that make electrons heavier are left out.", "The remaining notes are on the crystal's structure and ground state.", "r²SCAN puts the magnetic metals Cr, Fe and Co too low in energy beside many of their compounds, so one that has been made can seem unstable, most of all where that element is among its competing phases."], "caution": "The crystal's structure or ground state is in some doubt; see the notes after the results.", "structure": {"cell": {"a": 7.494, "c": 18.347}, "sites": [["La", "18e", 0.4777, 0, 0.25], ["Co", "6b", 0, 0, 0], ["In", "6a", 0, 0, 0.25]], "relaxed_in": "r²SCAN", "starting_structure": "a calculated one from the Open Quantum Materials Database"}, "values": {"plasma_frequency_eV": 3.72, "rms_fermi_velocity_1e5_m_per_s": 4.27, "resistivity_times_mean_free_path_1e-16_ohm_m2": 16.3, "lowest_plasma_frequency_eV": 3.67, "highest_plasma_frequency_eV": 3.8, "resistivity_times_mean_free_path_along_best_axis_1e-16_ohm_m2": 15.9, "resistivity_times_mean_free_path_along_worst_axis_1e-16_ohm_m2": 16.5}, "ground_state": {"method": "r²SCAN", "program": "dft", "energy_above_hull_meV_per_atom": 38, "magnetic_order": "none"}, "notes_on_the_results": {"notes": ["The plasma frequency is 3.67 eV in the ab plane and 3.80 along c, with a root mean square of 3.72. On their own k-mesh, these sums have 0.86 states per eV and atom at the Fermi level.", "The resistivity times λ is 16.5 × 10⁻¹⁶ Ω m² in the ab plane and 15.9 along c, with a harmonic mean of 16.3.", "The remaining notes are on the crystal's structure and ground state.", "Another structure of this formula, one built by analogy with a form of La₃CoTl, in space group P6_3/mmc, lies 37 meV per atom below the crystal."]}, "run_times": {"this_property": ["r²SCAN single point with band energies (10 atoms, 196 k-points, bands at 44 k-points): 32 s on 4 vCPUs (AMD EPYC).", "r²SCAN single point with band energies, 12 runs (10 atoms, 196 k-points): from 15 s (bands at 85 k-points) to 85 s (bands at 1,412 k-points) on 16 vCPUs (AMD EPYC), summing to 8.7 min.", "BoltzTraP2, band interpolation and Boltzmann transport, 5 runs (10 atoms, 8 bands): from 3 s (44 irreducible k-points) to 14 s (1,469 irreducible k-points) on 4 vCPUs (AMD EPYC), summing to 28 s.", "BoltzTraP2, band interpolation and Boltzmann transport (10 atoms, 8 bands, 4,237 irreducible k-points): 71 s on 32 vCPUs (Intel Xeon).", "Together these used 3.0 vCPU-hours."]}}